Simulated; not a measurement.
{"series": "Ru(chd)(CO)3* → Ru(chd)(CO)2* + CO* (chd is 1,3-cyclohexadiene, C6H8) on CsCl-type RuSi(110)", "what_changes": "the layer that covers the face", "about": "These values are gathered from the members' own records, and the series may have further members that aren't given here. A pair of members is compared in the methods that have both. The methods disagree on it if two put it in opposite orders, each by more than any stated margin, and it's otherwise too close to tell if one is within that margin. Signs are counted likewise. A percentage is null where the mean size is within the margin. Agreement between methods doesn't show that they're right.", "quantities": [{"quantity": "the top above the free molecule, in eV", "methods_and_checks": ["Plane-wave PAW DFT. rev-vdW-DF2 made the structures and vibrations, from starts that learned potentials proposed, and r²SCAN+rVV10, optB88-vdW and RPBE are single points on those structures. optB88-vdW is close kin to rev-vdW-DF2, so their agreement shows little. RPBE has no dispersion, so it binds large fragments too weakly, to the slab and to each other. A star marks what is adsorbed. Energies are electronic, with no zero-point energy unless they say so. PET-MAD ran with D3 dispersion. A covered cell keeps its whole layer, and no barrier to getting through that is counted. Against 15 barriers of small molecules on Ru, Rh, Ir and NiAl, derived from measurements (three are those of functionals that match molecular beams, one of them RPBE), the mean absolute error was 0.41 eV (46% of the mean size) in rev-vdW-DF2, 0.50 (55%) in r²SCAN+rVV10, 0.35 (39%) in optB88-vdW and 0.16 (18%) in RPBE. On average rev-vdW-DF2 put the 7 from the gas 0.56 eV (77%) too low, the 5 splittings on the surface 0.29 eV (31%) too low and the 3 recombinations 0.28 eV (22%) too high. In rev-vdW-DF2, 29 differences between them of over 0.2 eV (0.87 on average) were 58% off, and 86% had the right sign. So rev-vdW-DF2 missed our pass mark (0.2 eV and 25%, with differences under 50% off and 85% right in sign). RPBE met it. Trends between faces are barely tested. No measured case had a halogen, a precursor or a large ligand, or was on Mo or a silicide. That check is of clean faces. Among spectators only two values were checked, water's binding among O on Ru and CO's barrier to burning among O on Rh (with 0.44 of a layer, against the measured 0.5), and the mean absolute error was 0.18 eV (20% of the mean size) in rev-vdW-DF2, 0.33 (37%) in r²SCAN+rVV10, 0.18 (21%) in optB88-vdW and 0.27 (30%) in RPBE. These are too few for a pass."], "members": [{"member": "none", "rev-vdW-DF2": -1.55, "r²SCAN+rVV10": -1.69, "optB88-vdW": -1.49, "RPBE": 0.5}, {"member": "Si*, 22 in the cell, or 12.9 a nm²", "note": "Its own record lists doubts.", "rev-vdW-DF2": 0.17, "r²SCAN+rVV10": 0.06, "optB88-vdW": 0.13, "RPBE": 2.04}], "agreement": {"margin": 0.05, "all methods but RPBE": {"on_each_member's_sign": {"agree": 2, "disagree": 0}, "on_each_pair's_order": {"agree": 1, "disagree": 0}}, "all methods": {"on_each_member's_sign": {"agree": 1, "disagree": 1}, "on_each_pair's_order": {"agree": 1, "disagree": 0}}, "r²SCAN+rVV10 against rev-vdW-DF2": {"on_each_member's_sign": {"agree": 2, "disagree": 0}, "on_each_pair's_order": {"agree": 1, "disagree": 0}, "mean_difference": -0.125, "mean_absolute_difference_as_percent_of_the_mean_size": 14.5, "mean_absolute_difference_in_changes_between_members_as_percent_of_their_mean_size": 1.7}, "optB88-vdW against rev-vdW-DF2": {"on_each_member's_sign": {"agree": 2, "disagree": 0}, "on_each_pair's_order": {"agree": 1, "disagree": 0}, "mean_difference": 0.01, "mean_absolute_difference_as_percent_of_the_mean_size": 5.8, "mean_absolute_difference_in_changes_between_members_as_percent_of_their_mean_size": 5.8}, "RPBE against rev-vdW-DF2": {"on_each_member's_sign": {"agree": 1, "disagree": 1}, "on_each_pair's_order": {"agree": 1, "disagree": 0}, "mean_difference": 1.96, "mean_absolute_difference_as_percent_of_the_mean_size": 227.9, "mean_absolute_difference_in_changes_between_members_as_percent_of_their_mean_size": 10.5}}}]}